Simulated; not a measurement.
{"formula": "LaAgPoS", "space_group": "R-3m", "property": "spin–orbit splittings at the band edges", "method": {"name": "r²SCAN with spin–orbit coupling", "program": "dft", "known_error": "In our tests on 11 semiconductors with no atom heavier than tellurium, r²SCAN's split-off energies were typically 5% under the measured ones (in Carrier and Wei, arXiv:cond-mat/0403409), while its gaps are usually too narrow, and its spin splittings have had only one test against measurement (Sakano et al., arXiv:1205.3005)."}, "notes": ["The bands, and so the gap, were made self-consistent with spin–orbit coupling, with no atom moved.", "The crystal has an inversion, which with time reversal keeps every level twofold, so no band's spins are split.", "Coordinates of k are in the reciprocal axes of the conventional cell.", "The remaining notes are on the crystal's structure and ground state.", "Nearly all the compounds of Po from which the hull is built are copies of like elements' compounds, so a missing competing phase is likelier than usual.", "Without spin–orbit coupling, the gap in r²SCAN+rVV10 of a compound of Pb, Bi or Po can be far wider than the real one, as it is in PbTe and Bi₂Te₃.", "With spin–orbit coupling a gap in r²SCAN+rVV10 is usually too narrow, so it needn't be nearer the real one than the gap without."], "values": {"r²SCAN_gap_without_the_coupling_eV": 1.52, "r²SCAN_gap_with_the_coupling_eV": 0.94, "valence_top_at": "zone-boundary point k = (0, 0, 1.5)", "conduction_bottom_at": "near k = (0.3, 0.3, 0)", "valence_spin_splitting_meV": 0, "valence_spin_splitting_coefficient_α_eV_Å": 0, "conduction_spin_splitting_meV": 0, "conduction_spin_splitting_coefficient_α_eV_Å": 0}, "structure": {"cell": {"a": 4.73, "c": 35.89}, "sites": [["La", "6c", 0, 0, 0.1159], ["Ag", "6c", 0, 0, 0.3087], ["Po", "6c", 0, 0, 0.3899], ["S", "6c", 0, 0, 0.1964]], "relaxed_in": "r²SCAN+rVV10", "starting_structure": "a guess, made by putting other elements into another crystal's structure, with its cell estimated from like compounds, by learned potentials and a fit to DFT's volumes"}, "ground_state": {"method": "r²SCAN+rVV10", "program": "dft", "energy_above_hull_meV_per_atom": 56, "magnetic_order": "none"}, "notes_on_the_results": {"notes": ["Without the coupling, neither edge is a threefold level that lies clear of the other bands, so no split-off energy is given."]}, "run_times": {"this_property": ["r²SCAN single point, 2 runs (8 atoms): 7 s (49 k-points) and 22 s (200 k-points) on 4 vCPUs (Intel Xeon).", "r²SCAN single point with band energies, 4 runs (8 atoms, 49 k-points): from 7 s (bands at 4 k-points) to 20 s (bands at 57 k-points) on 4 vCPUs (Intel Xeon), summing to 51 s.", "r²SCAN+SOC single point with band energies (8 atoms, 49 k-points, with a search for the band edges over many further k-points): 2.4 min on 16 vCPUs (Intel Xeon).", "Together these used 43 vCPU-minutes."]}}